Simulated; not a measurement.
{"formula": "Sc3Ni3Zn8", "space_group": "Immm", "property": "orbital make-up of the electronic states", "method": {"name": "r²SCAN, with Löwdin's projections of the states", "program": "our DFT code", "known_error": "In our tests on 61 crystals, our DFT code and VASP agreed within 0.05 eV on a centre and 1 point on a share nine times in ten, but another choice of orbitals often changes a share by 10 to 60% of itself, and typically moves a centre by 0.1 eV, or by 0.3 for an early metal's d and 0.7 for a metal's p."}, "notes": ["Our DFT code projects the states on free atoms' orbitals, made orthogonal by Löwdin's method, and our own script averages over energy, so counts and shares are approximate.", "A shell's centre is the mean energy of the middle 80% of its filled states, over all its element's atoms, and its marks are the means around their 10% and 90% points. Its count includes its share of the bonds, so a formally empty shell has one too.", "In our tests against measurement (in arXiv:1505.05245 and arXiv:2007.11150), r²SCAN put the d states of Zn and Cd 1.6 to 3.2 eV too high.", "Energies are from the Fermi level, and states are counted down to −12 eV, or −17 for Sc 3d and Zn 3d. A shell may have gaps between its marks, so its centre is a mean and needn't be a level. Weight in a distant band can pull a mark far out, and the centre too.", "Densities of states are of both spins, and are converged to about 5%, except beside narrow peaks and in dips. Those at the Fermi level are averaged over about 0.1 eV, so beside a steep edge they take in its tail.", "The rest of the states lies in shells that aren't named, such as most elements' outer s, or in no orbital, as between the atoms. Most metals' empty p shells aren't projected on, so their neighbours' counts and shares take in part of that weight.", "The d shell of Sc is wide enough to take in part of the neighbours' states, so its weight in the filled states and at the Fermi level can be too high."], "structure": {"cell": {"a": 4.099, "b": 8.789, "c": 11.737}, "sites": [["Sc", "2a", 0, 0, 0], ["Sc", "4i", 0, 0, 0.3195], ["Ni", "2d", 0.5, 0, 0.5], ["Ni", "4h", 0, 0.1876, 0.5], ["Zn", "8l", 0, 0.2816, 0.1201], ["Zn", "8l", 0, 0.361, 0.3344]], "relaxed_in": "r²SCAN", "starting_structure": "a calculated one from the Alexandria database"}, "values": {"filled_shells": {"Sc 3d": {"electrons_per_atom": 2.1, "centre_eV": -1.94, "lower_mark_eV": -5.7, "upper_mark_eV": -0.2}, "Ni 3d": {"electrons_per_atom": 9.0, "centre_eV": -1.9, "lower_mark_eV": -3.1, "upper_mark_eV": -0.9}, "Zn 3d": {"electrons_per_atom": 10.0, "centre_eV": -7.54, "lower_mark_eV": -8.0, "upper_mark_eV": -7.0}}, "states_at_the_fermi_level_per_eV_per_atom": 0.53, "mean_states_per_eV_per_atom_in_ranges_from_the_fermi_level": {"−1.5 to 0 eV": 0.75, "−0.3 to 0 eV": 0.5, "0 to 0.3 eV": 0.6, "0 to 1.5 eV": 0.57}, "shares_at_the_fermi_level_percent": {"Sc 3d": 41, "Ni 3d": 21, "Zn 3d": 1, "the rest": 37}, "states_at_the_fermi_level_per_eV_per_atom_of_its_element": {"Sc 3d": 1.01, "Ni 3d": 0.52, "Zn 3d": 0.012}}, "ground_state": {"method": "r²SCAN", "program": "our DFT code", "energy_above_hull_meV_per_atom": 52, "magnetic_order": "none"}, "notes_on_the_results": {"notes": ["Within 1.5 eV of the Fermi level the density of states, per eV and atom and averaged over about 0.1 eV, is highest (1.23) at the lower end of that range. Within 1.5 eV of the Fermi level it is lowest (0.43) at the upper end of that range."]}, "run_times": {"this_property": ["Our DFT code, r²SCAN single point with density of states (14 atoms, 10×10×10 k-mesh, 18×18×18 k-mesh for the density of states): 2.0 min on 16 vCPUs (AMD EPYC)."]}}